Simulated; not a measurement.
{"formula": "Ba2HoCu4O8", "space_group": "Cmmm", "property": "magnetic ground state among collinear orders", "method": {"name": "r²SCAN", "program": "our DFT code", "known_error": "On oxides and halides that come out as metals without a U in our tests, it told rightly whether a magnet has a net moment or is an antiferromagnet in 25 of 44, and gave moments to 32 of 38 that have no magnetic order. Its competing phases and elements may have used one too. Put on one zero, their energies agreed within 0.13 meV per atom in nine of ten, but about one magnetic run in fifty ended in another state."}, "notes": ["The moments are spins alone, and a site's is that within a sphere whose radius is about 0.4 of its atom's shortest bond.", "A label such as Cu2 counts that element's sites, in the structure's order.", "Ho is calculated as trivalent, with its 4f electrons held in the core, so their moment and levels are left out. Its PAW file is pslibrary's, regenerated with an added f projector that was set by agreement with VASP.", "Without a U, r²SCAN can turn an insulating oxide or halide with moments into a metal.", "r²SCAN can give a metal moments that are too large, or that the real one lacks, and can choose the wrong order."], "caution": "Some of these results are doubtful; see the notes after them.", "structure": {"cell": {"a": 3.849, "b": 27.079, "c": 3.847}, "sites": [["Ba", "4i", 0, 0.1349, 0], ["Ho", "2a", 0, 0, 0], ["Cu", "4j", 0, 0.2872, 0.5], ["Cu", "4j", 0, 0.4397, 0.5], ["O", "4i", 0, 0.4478, 0], ["O", "4j", 0, 0.0519, 0.5], ["O", "4j", 0, 0.2182, 0.5], ["O", "4j", 0, 0.3545, 0.5]], "relaxed_in": "r²SCAN", "starting_structure": "a calculated one from the Materials Project"}, "values": {"magnetic_order_without_4f_moments": "antiferromagnetic", "kind_of_order_is_decided_in_this_method": true, "net_moment_without_4f_moments_μB_per_formula_unit": 0.0, "site_moments_without_4f_moments_μB": {"Cu2": [0.47, -0.47]}, "list_of_orders": [{"order": "the ground state's order (spins opposed in all of the Cu2–Cu2 pairs at 3.84 Å)", "energy_meV_per_magnetic_atom": -38}, {"order": "parallel spins (0.2 μB on Cu)", "energy_meV_per_magnetic_atom": 0}]}, "ground_state": {"method": "r²SCAN", "program": "our DFT code", "energy_above_hull_meV_per_atom": 0}, "notes_on_the_results": {"notes": ["By their coarse meshes of k-points, the list's energies can be several meV off.", "Spins are parallel out to 3.27 Å, and opposed in all of the Cu2–Cu2 pairs at 3.85 Å and in all at 5.05 Å. The spins form alternating (111) layers, 2.7 Å apart. The pairs that O bridges at over 140° are Cu–O–Cu at 3.85 Å (166 to 167°), all opposed.", "This is the lowest state found from ten collinear starts. The list's distances and energies, per magnetic atom, are from rougher runs with fewer k-points, on the structure relaxed from parallel spins. With the two compared states relaxed and with the full k-points, this state lies 39 meV per magnetic atom below parallel spins. The atoms that count as magnetic here are half of the Cu."]}}